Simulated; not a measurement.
{"formula": "WNi3Pt4", "space_group": "I4/mmm", "property": "electric field gradients and quadrupole couplings", "method": {"name": "r²SCAN", "program": "our DFT code", "known_error": "These runs use our DFT code's usual PAW data, as the ground state did."}, "notes": ["The gradients are for atoms at rest. Vzz is the tensor's principal value of largest size. A coupling is the size of eQVzz/h, for the isotope's tabulated quadrupole moment Q (Stone, IAEA, INDC(NDS)-0833, 2021). A site's number counts its element's sites in the structure's order.", "Spin–orbit coupling is left out, which can move the gradients at and beside W and Pt. In our tests it moved some heavy elements' by next to nothing, and Bi's in Bi₂Se₃ by over half.", "We haven't compared a gradient at W and Pt with measurement, so the known error doesn't cover it.", "The gradients are those of the magnetic state, whose order, uneven filling of the orbitals or slight distortion can give a site a gradient or an asymmetry that the structure's symmetry forbids. Where it makes a site's atoms differ, the largest is given. An NQR line leaves out the hyperfine field of that order, which would split it.", "The remaining notes are on the crystal's structure and ground state.", "r²SCAN can give a metal moments that are too large, or that the real one lacks, and can choose the wrong order."], "caution": "Some of these results are doubtful; see the notes after them.", "values": {"sites": {"W": {"Vzz_1e21_V_per_m2": -8.38, "asymmetry": 0.0}, "Ni1": {"Vzz_1e21_V_per_m2": -4.29, "asymmetry": 0.0, "isotope": "61Ni", "quadrupole_coupling_size_MHz": 16.8, "highest_NQR_line_MHz": 8.41}, "Ni2": {"Vzz_1e21_V_per_m2": -2.35, "asymmetry": 0.0, "isotope": "61Ni", "quadrupole_coupling_size_MHz": 9.22, "highest_NQR_line_MHz": 4.61}, "Pt": {"Vzz_1e21_V_per_m2": 7.19, "asymmetry": 0.2, "Vzz_axis": "along c"}}}, "structure": {"cell": {"a": 3.842, "c": 14.803}, "sites": [["W", "2a", 0, 0, 0], ["Ni", "2b", 0, 0, 0.5], ["Ni", "4e", 0, 0, 0.2536], ["Pt", "8g", 0, 0.5, 0.1249]], "relaxed_in": "r²SCAN", "starting_structure": "a calculated one from the Alexandria database"}, "ground_state": {"method": "r²SCAN", "program": "our DFT code", "energy_above_hull_meV_per_atom": 42, "magnetic_order": "antiferromagnetic", "kind_of_order_is_decided_in_this_method": false}, "notes_on_the_results": {"notes": ["By Löwdin's projections in our DFT code, Pt's d orbitals hold 8.93 electrons, and dxy + dx²−y² − (dxz + dyz)/2 − dz² is −0.03, with z along the axis of Vzz. These counts move charge from anions to cations, so they compare only between sites with like neighbours, and to about 0.03 electron. A positive imbalance makes Vzz more positive, but uneven p orbitals, which aren't counted, often outweigh it.", "The gradient at Pt is what is left of large parts that cancel.", "The gradient at Ni1 and Ni2 is less sure than the known error says. In our repeats of gradients over 0.3 × 10²¹ V/m² that passed our other checks, our DFT code's and VASP's sizes differed by over a quarter at 17 of 48 sites of Ni, against 4% of the sites of most other elements.", "At W, Ni1 and Ni2, a coarser mesh of k-points may change the gradient by up to a quarter, or by 0.04 × 10²¹ V/m² where it is small.", "The remaining notes are on the crystal's structure and ground state.", "The magnetic order is undecided, since the lowest states are too close to rank with confidence."]}, "run_times": {"this_property": ["Our DFT code, r²SCAN single point with electric field gradients (16 atoms, 864 k-points, spin-polarised): 73 s on 16 vCPUs (Intel Xeon).", "Our DFT code, r²SCAN single point with electric field gradients on a coarser k-mesh as a check (16 atoms, 392 k-points, spin-polarised): 14 min on 4 vCPUs (Intel Xeon).", "Our DFT code, r²SCAN single point (16 atoms, 400 k-points, spin-polarised): 44 s on 16 vCPUs (AMD EPYC).", "Together these used 87 vCPU-minutes."]}}